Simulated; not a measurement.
{"formula": "Ca5Sb3O", "space_group": "I4/mcm", "property": "plasma frequency and Fermi velocity", "method": {"name": "r²SCAN+rVV10", "program": "The DFT code and BoltzTraP2 26.3.1", "known_error": "In our tests on 28 metals, its plasma frequencies missed the measured ones by 13% in the median and were mostly too high, most of all in the magnets Fe and FeSn, at 1.7 and 2.6 times the measured."}, "notes": ["BoltzTraP2 interpolated the bands from 5517 irreducible k-points. The sums over the Fermi surface are at 300 K, without spin–orbit coupling. The plasma frequency is Drude's, unscreened. All electrons are taken to have one mean free path λ, which isn't calculated. Correlations that make electrons heavier are left out."], "values": {"plasma_frequency_eV": 2.2, "rms_fermi_velocity_1e5_m_per_s": 3.97, "resistivity_times_mean_free_path_1e-16_ohm_m2": 44.0, "lowest_plasma_frequency_eV": 0.21, "highest_plasma_frequency_eV": 2.69, "resistivity_times_mean_free_path_along_best_axis_1e-16_ohm_m2": 29.5, "resistivity_times_mean_free_path_along_worst_axis_1e-16_ohm_m2": null}, "structure": {"cell": {"a": 8.186, "c": 14.391}, "sites": [["Ca", "4c", 0, 0, 0], ["Ca", "16l", 0.1473, 0.6473, 0.153], ["Sb", "4a", 0, 0, 0.25], ["Sb", "8h", 0.3536, 0.8536, 0], ["O", "4b", 0, 0.5, 0.25]], "relaxed_in": "r²SCAN+rVV10", "starting_structure": "a calculated one from the Alexandria database"}, "ground_state": {"method": "r²SCAN+rVV10", "program": "dft", "energy_above_hull_meV_per_atom": 32, "magnetic_order": "none"}, "notes_on_the_results": {"notes": ["The plasma frequency is 2.69 eV in the ab plane and 0.21 along c, with a root mean square of 2.20. On their own k-mesh, these sums have 0.31 states per eV and atom at the Fermi level.", "The resistivity times λ is 29.5 × 10⁻¹⁶ Ω m² in the ab plane and 4100 along c, with a harmonic mean of 44.0. A product of over 999 isn't given as a value, since it is only rough, and the k-mesh's noise can make it far too low."]}, "run_times": {"this_property": ["r²SCAN+rVV10 single point with band energies, 21 runs (18 atoms, 5×5×5 k-mesh): from 12 s (bands at 22 k-points) to 97 s (bands at 788 k-points) on 16 vCPUs (AMD EPYC), summing to 21 min.", "BoltzTraP2, band interpolation and Boltzmann transport, 6 runs (18 atoms, 2 bands): from 2 s (22 irreducible k-points) to 22 s (1,939 irreducible k-points) on 4 vCPUs (Intel Xeon), summing to 34 s.", "BoltzTraP2, band interpolation and Boltzmann transport (18 atoms, 2 bands, 5,517 irreducible k-points): 3.0 min on 32 vCPUs (AMD EPYC).", "Together these used 7.2 vCPU-hours."]}}